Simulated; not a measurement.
{"formula": "SrAgAsO4", "space_group": "Cmcm", "property": "elastic stiffness", "method": {"name": "r²SCAN, from the stresses under strains of about 1% with the atoms relaxed, at 0 K", "program": "dft", "known_error": "In our tests of r²SCAN on semiconductors and insulators without moments, the bulk modulus was typically 6% from the measured one (167 crystals), and the shear modulus 4%, mostly too high (57)."}, "notes": ["The constants are the independent ones, in Voigt's notation, with x along a and y in the plane of a and b.", "The first three moduli are a polycrystal's, as Hill's means of Reuss's and Voigt's bounds, and they give the sound speeds and the Debye temperature. The hydrostatic bulk modulus is a single crystal's, in the limit of zero pressure. The minimum conductivity is Cahill's estimate of what vibrations alone would carry in the same solid fully disordered, at high temperature, and isn't the crystal's.", "An elastically stable crystal can still have unstable vibrations.", "The remaining notes are on the crystal's structure and ground state.", "r²SCAN puts Cu's and Ag's filled d levels too high, so such a compound's gap is typically 0.8 to 1.5 eV too narrow, and can close."], "values": {"bulk_modulus_GPa": 85.7, "shear_modulus_GPa": 25.3, "young_modulus_GPa": 69.0, "poisson_ratio": 0.37, "elastically_stable": true, "elastic_constants_GPa": {"C11": 132, "C12": 43.7, "C13": 66.5, "C22": 146, "C23": 67.9, "C33": 140, "C44": 14.9, "C55": 37.9, "C66": 11.6}, "density_g_per_cm3": 5.22, "hydrostatic_bulk_modulus_GPa": 85.2, "bulk_modulus_bounds_GPa": [85.2, 86.1], "shear_modulus_bounds_GPa": [21.6, 28.9], "universal_anisotropy_index": 1.7, "bulk_over_shear_modulus": 3.39, "young_moduli_along_x_y_z_GPa": [99.4, 112, 91.0], "linear_compressibilities_along_x_y_z_per_TPa": [4.77, 4.07, 2.89], "longitudinal_sound_speed_km_per_s": 4.78, "transverse_sound_speed_km_per_s": 2.2, "mean_sound_speed_km_per_s": 2.48, "debye_temperature_K": 298, "minimum_lattice_thermal_conductivity_W_per_m_K": 0.83}, "structure": {"cell": {"a": 6.1, "b": 9.677, "c": 7.206}, "sites": [["Ag", "4c", 0, 0.3146, 0.25], ["Sr", "4a", 0, 0, 0], ["As", "4c", 0, 0.647, 0.25], ["O", "8f", 0, 0.2521, 0.5593], ["O", "8g", 0.2231, 0.541, 0.25]], "relaxed_in": "r²SCAN", "starting_structure": "a calculated one, made by putting other elements into a structure from the Materials Project or the Crystallography Open Database and relaxing it with the learned potential PET-OMat"}, "ground_state": {"method": "r²SCAN", "program": "dft", "energy_above_hull_meV_per_atom": 37, "magnetic_order": "none"}, "run_times": {"this_property": ["r²SCAN relaxation in a fixed cell for the elastic constants, 7 runs (14 atoms, 96 k-points): from 7 s (1 step) to 17 s (5 steps) on 16 vCPUs (AMD EPYC), summing to 99 s."]}}